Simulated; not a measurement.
{"formula": "ZrTi3As4", "space_group": "P3m1", "property": "Bader charges", "method": {"name": "r²SCAN, with Bader's analysis of the density", "program": "our DFT code", "known_error": "In our tests on over 100 crystals, our DFT code's and VASP's mean charges of an element differed by 0.01 e in the median, and by about 0.3 e at most, in perchlorates, where our DFT code's match a calculation with all the electrons."}, "notes": ["Sites are numbered by element in the order of the structure's list, and are given only where an element's atoms differ by 0.05 e or more.", "A Bader charge is not an oxidation state: in a salt it's usually smaller, and in an alloy it also counts how the atoms share the space.", "Our own script averages the atoms' charges, and gives any maximum of the density on a bond between two like atoms of a non-metal or metalloid to those atoms.", "Electrons between the atoms, as in an electride, count as an atom's unless the density has a maximum there."], "values": {"mean_charges_e": {"Zr": 1.62, "Ti": 1.46, "As": -1.5}, "charges_of_unlike_sites_e": {"As1": -1.35, "As2": -1.44, "As3": -1.56, "As4": -1.64}, "mean_basin_volumes_Å3": {"Zr": 14.3, "Ti": 10.4, "As": 24.8}}, "structure": {"cell": {"a": 3.694, "c": 12.24}, "sites": [["Zr", "1a", 0, 0, 0], ["Ti", "1a", 0, 0, 0.2721], ["Ti", "1b", "1/3", "2/3", 0.4992], ["Ti", "1b", "1/3", "2/3", 0.7578], ["As", "1a", 0, 0, 0.6281], ["As", "1b", "1/3", "2/3", 0.1433], ["As", "1c", "2/3", "1/3", 0.3856], ["As", "1c", "2/3", "1/3", 0.8688]], "relaxed_in": "r²SCAN", "starting_structure": "a calculated one from the Open Quantum Materials Database"}, "ground_state": {"method": "r²SCAN", "program": "our DFT code", "energy_above_hull_meV_per_atom": 9, "magnetic_order": "none"}, "run_times": {"this_property": ["Our DFT code, r²SCAN single point with Bader charges (8 atoms, 676 k-points): 36 s on 4 vCPUs (AMD EPYC)."]}}